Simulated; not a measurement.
{"material": "amorphous Si₃₆N₃₄H₃₀ at 2.530 g/cm³", "family": "covalent amorphous films", "design": {"base": "Si", "second": "N", "second_percent": 34, "third": "H", "third_percent": 30, "fourth": null, "fourth_percent": 0, "packing": 98}, "nominal_atomic_percent": {"H": 30.0, "N": 34.0, "Si": 36.0}, "method": "One cell of this glass, which learned potentials quenched from the melt and DFT then relaxed. One cell's values scatter about the glass's. Springs hindered gas molecules from forming while it was hot, and where there is Si they also hinder any O from bonding to C or H. The density is an input. So fast a quench leaves far more dangling bonds than a real film has, and the composition may really crystallise or unmix. VASP then calculated the cells in r²SCAN+rVV10 at one k-point, without spin. A cell counts as relaxed if no force is over 0.15 eV/Å. A learned potential proposes how the ions follow a strain or a field, and directions in which it slides are pinned. That can leave one cell's modulus a fifth too high. The moduli are Voigt's averages, an upper bound. Neighbours are counted within 0.4 Å of the sum of their covalent radii but not across four-membered rings, and their means are over the atoms other than hydrogen. The mean bond length averages each kind of bond's median, and leaves out bonds to hydrogen. The formation energy is from the elements' crystals and molecules, whose runs had their own cutoff and k-meshes, with no correction. The electrons' responses are plain r²SCAN's. The spectrum is of independent electrons on a finer mesh, with the empty bands raised by HSE06's shift. The index is at 633 nm, from ε∞ in a finite field, with that spectrum's dispersion. A defect's absorption can pull a cell's index below √ε∞.", "check_against_measurements": {"summary": "Against measurements on deposited films, at their measured densities, this method's mean error, and its root-mean-square error in a change, were: Young's modulus 15% high and 31% (9 cases, and 4 with no value); index 31% high and 76% (10 cases, and 7 with no value); dielectric constant κ 4% low and 23% (13 cases, and 1 with no value). Over amorphous materials of all sorts, they were 1% high and 2% for 50 bond lengths, and 1% high and 13% for 53 coordination numbers. The index did no better than predicting no change. No formation energy or thermal conductivity was compared.", "properties": {"Young's modulus": {"bar": "missed, with an error in a change of 31%, against a bar of 22% and 143% for predicting no change", "least_change_taken_as_resolved": "37%"}, "dielectric constant κ": {"bar": "missed, with an error in a change of 23%, against a bar of 15% and 40% for predicting no change", "least_change_taken_as_resolved": "27%"}, "mean bond length": {"bar": "missed, with an error in a change of 2.7% among films, against a bar of 2% and 22% for predicting no change", "least_change_taken_as_resolved": "4%"}, "mean coordination number": {"bar": "missed, with an error in a change of 13% (15% among films), against a bar of 10% and 69% for predicting no change", "least_change_taken_as_resolved": "17%"}}, "failed": {"refractive index": "an error in a change of 76%, against a bar of 3.5% and 18% for predicting no change"}}, "atoms_in_the_cell": {"H": 38, "N": 44, "Si": 46}, "density_g_per_cm3": 2.53, "youngs_modulus_gpa": 151.816, "mean_coordination": 3.533, "mean_bond_length_angstrom": 1.798, "formation_energy_ev_per_atom": -0.616, "pressure_gpa": 3.715, "static_dielectric_constant": 8.62, "refractive_index": 2.357, "bulk_modulus_gpa": 112.311, "shear_modulus_gpa": 59.549, "electronic_dielectric_constant": 4.68, "hse06_gap_between_levels_at_gamma_ev": 1.852, "failures": [], "structure_from_the_learned_potential": {"cubic_cell_side_angstrom": 10.851, "positions_angstrom": {"H": [[3.728, 2.007, 10.0], [4.051, 7.033, 4.443], [0.868, 1.441, 5.342], [10.449, 2.896, 10.239], [4.23, 0.247, 0.25], [10.614, 2.066, 1.755], [10.659, 5.404, 3.744], [9.974, 0.772, 6.188], [5.467, 8.853, 9.394], [4.565, 7.082, 7.187], [3.424, 1.401, 7.716], [1.643, 1.935, 0.629], [9.491, 9.387, 2.998], [4.957, 2.684, 10.846], [8.586, 1.807, 9.173], [2.003, 4.369, 9.991], [8.422, 9.901, 5.631], [8.822, 0.45, 1.307], [9.57, 9.675, 7.36], [2.516, 6.314, 8.93], [9.975, 3.359, 4.393], [4.092, 1.549, 1.826], [2.254, 3.2, 8.278], [0.349, 2.524, 7.034], [7.429, 8.472, 7.323], [0.915, 6.867, 4.779], [4.629, 7.12, 9.521], [10.216, 0.772, 8.527], [2.993, 3.207, 2.507], [5.726, 5.935, 3.415], [8.058, 10.343, 9.11], [1.132, 1.71, 9.189], [1.298, 7.374, 2.561], [4.471, 4.643, 8.889], [10.639, 8.067, 6.65], [0.487, 8.37, 8.549], [10.471, 0.703, 0.006], [10.279, 9.704, 9.684]], "N": [[6.716, 3.529, 9.526], [6.541, 7.402, 5.426], [3.675, 0.653, 8.356], [3.152, 9.664, 2.093], [4.587, 7.274, 2.004], [6.319, 4.753, 1.329], [5.718, 9.834, 9.381], [5.537, 3.516, 3.907], [10.741, 4.562, 1.229], [3.036, 10.637, 4.847], [9.822, 0.857, 3.677], [5.959, 9.563, 1.326], [1.781, 6.481, 2.431], [9.34, 6.998, 4.781], [10.745, 7.1, 10.714], [6.439, 1.153, 7.862], [0.481, 9.248, 1.627], [3.879, 5.53, 0.449], [3.964, 2.757, 10.653], [4.98, 9.697, 6.689], [7.777, 10.135, 4.878], [1.258, 0.525, 2.902], [6.702, 6.072, 8.298], [8.014, 4.925, 3.608], [1.859, 10.421, 10.261], [8.549, 5.34, 10.463], [5.889, 3.64, 6.789], [8.787, 7.719, 9.011], [7.369, 7.851, 2.92], [0.47, 9.386, 4.607], [7.932, 2.273, 5.389], [5.432, 1.179, 5.25], [8.37, 2.93, 0.925], [2.595, 8.158, 5.964], [6.651, 1.099, 10.834], [1.316, 10.404, 7.215], [7.05, 1.312, 2.939], [3.167, 8.805, 8.507], [2.582, 7.903, 0.197], [5.284, 9.403, 3.936], [6.618, 7.18, 0.11], [9.556, 6.835, 1.969], [4.161, 1.232, 2.792], [8.647, 9.019, 0.571]], "Si": [[4.702, 8.981, 2.351], [8.559, 6.618, 3.309], [3.056, 6.759, 1.362], [2.41, 10.324, 8.621], [7.713, 1.381, 1.344], [9.148, 5.798, 6.159], [7.384, 7.062, 6.941], [5.222, 10.762, 8.042], [0.498, 1.683, 3.925], [3.428, 4.296, 10.26], [0.243, 5.663, 7.493], [4.706, 10.45, 5.186], [10.099, 3.043, 0.823], [10.485, 0.001, 7.318], [2.641, 4.357, 5.475], [9.87, 5.845, 0.601], [5.43, 6.209, 0.912], [1.876, 6.562, 6.018], [8.866, 9.316, 9.736], [7.65, 6.612, 9.682], [10.114, 8.223, 1.079], [10.633, 7.966, 5.189], [1.308, 3.623, 7.232], [3.203, 7.487, 9.545], [6.05, 4.482, 8.278], [6.836, 8.772, 4.317], [8.672, 3.844, 4.924], [5.281, 6.407, 4.92], [7.133, 1.826, 9.323], [1.924, 3.47, 3.479], [2.864, 0.142, 3.159], [5.58, 10.602, 0.049], [4.944, 4.221, 5.431], [6.49, 2.02, 6.357], [5.525, 1.8, 3.628], [8.21, 0.887, 4.218], [1.828, 9.723, 5.651], [10.506, 7.268, 9.045], [7.213, 8.408, 1.256], [3.908, 8.394, 7.037], [2.001, 9.381, 0.801], [10.757, 10.192, 3.089], [1.003, 1.053, 10.495], [6.461, 4.62, 3.019], [7.466, 4.128, 0.154], [0.743, 5.111, 2.651]]}}, "structure_relaxed_by_dft": {"cubic_cell_side_angstrom": 10.851, "positions_angstrom": {"H": [[3.713, 1.992, 10.014], [4.074, 6.783, 4.125], [0.612, 1.772, 5.274], [10.531, 2.93, 10.281], [4.225, 0.225, 0.232], [10.566, 2.025, 1.743], [10.697, 5.372, 3.883], [10.021, 0.815, 6.21], [5.5, 8.849, 9.326], [4.922, 7.427, 7.655], [3.463, 1.47, 7.828], [1.597, 1.882, 0.728], [9.516, 9.242, 3.085], [5.028, 2.853, 10.593], [8.629, 1.799, 9.128], [1.707, 4.041, 10.743], [8.431, 9.809, 5.531], [8.814, 0.428, 1.233], [9.644, 9.667, 7.365], [2.363, 6.326, 9.003], [9.945, 3.27, 4.107], [4.114, 1.502, 1.765], [2.477, 3.495, 8.368], [0.599, 2.455, 7.255], [7.854, 8.323, 7.065], [1.046, 6.894, 4.87], [4.514, 7.016, 9.656], [10.277, 0.774, 8.566], [2.811, 3.355, 2.006], [5.682, 5.912, 3.259], [8.107, 10.356, 9.114], [1.233, 1.824, 9.241], [1.219, 7.426, 2.611], [4.564, 4.759, 8.531], [10.719, 8.003, 6.679], [0.488, 8.378, 8.585], [10.426, 0.768, 10.785], [10.298, 9.693, 9.777]], "N": [[6.717, 3.531, 9.45], [6.354, 7.335, 5.466], [3.714, 0.681, 8.424], [3.127, 9.721, 2.088], [4.546, 7.343, 1.952], [6.291, 4.71, 1.229], [5.757, 9.829, 9.347], [5.585, 3.509, 3.829], [10.639, 4.562, 1.325], [3.024, 10.716, 4.843], [9.751, 0.751, 3.6], [5.947, 9.568, 1.31], [1.697, 6.531, 2.482], [9.373, 6.998, 4.799], [10.72, 7.086, 10.732], [6.472, 1.177, 7.808], [0.453, 9.274, 1.628], [3.76, 5.464, 0.64], [4.02, 2.756, 10.62], [4.97, 9.795, 6.684], [7.718, 10.059, 4.844], [1.208, 0.511, 2.946], [6.79, 6.059, 8.23], [8.006, 4.938, 3.566], [1.824, 10.462, 10.276], [8.542, 5.342, 10.442], [5.986, 3.641, 6.669], [8.813, 7.733, 9.035], [7.329, 7.817, 2.929], [0.486, 9.393, 4.668], [7.966, 2.23, 5.284], [5.456, 1.194, 5.188], [8.352, 2.907, 0.866], [2.68, 8.258, 6.009], [6.649, 1.092, 10.758], [1.357, 10.465, 7.238], [7.008, 1.254, 2.86], [3.164, 8.836, 8.575], [2.514, 7.915, 0.231], [5.226, 9.398, 3.936], [6.583, 7.158, 0.095], [9.564, 6.834, 2.006], [4.087, 1.324, 2.773], [8.616, 8.987, 0.592]], "Si": [[4.673, 9.019, 2.34], [8.546, 6.626, 3.338], [2.995, 6.805, 1.432], [2.428, 10.356, 8.652], [7.695, 1.353, 1.276], [9.252, 5.694, 6.091], [7.418, 6.943, 6.816], [5.259, 10.806, 8.032], [0.347, 1.706, 3.817], [3.075, 3.961, 0.387], [0.413, 5.715, 7.394], [4.693, 10.49, 5.171], [10.067, 3.046, 0.84], [10.522, 0.019, 7.333], [2.673, 4.185, 5.339], [9.824, 5.848, 0.62], [5.376, 6.185, 0.932], [2.327, 6.529, 6.016], [8.878, 9.313, 9.765], [7.647, 6.62, 9.645], [10.092, 8.223, 1.108], [10.748, 7.899, 5.214], [1.464, 3.651, 7.289], [3.116, 7.476, 9.575], [5.983, 4.501, 8.198], [6.733, 8.676, 4.342], [8.696, 3.791, 4.784], [4.839, 6.433, 5.339], [7.166, 1.854, 9.264], [1.875, 3.416, 3.329], [2.828, 0.189, 3.165], [5.585, 10.593, 0.014], [4.972, 4.183, 5.338], [6.533, 2.029, 6.286], [5.519, 1.82, 3.573], [8.146, 0.797, 4.152], [1.859, 9.769, 5.68], [10.524, 7.239, 9.043], [7.176, 8.374, 1.259], [4.002, 8.436, 7.13], [1.973, 9.41, 0.809], [10.748, 10.132, 3.127], [0.981, 1.091, 10.492], [6.423, 4.696, 2.951], [7.446, 4.115, 0.085], [0.682, 5.157, 2.699]]}}, "run_times": ["melt and quenches on learned NEPs in LAMMPS, and an anneal on PET-MAD-S 1.6, 6 runs (125 to 128 atoms): 4,061 to 9,654 s each on 4 vCPUs (AMD EPYC, Intel Xeon).", "r²SCAN+rVV10 relaxation in VASP, 6 runs (125 to 128 atoms): 672 to 2,228 s each on 16 vCPUs (AMD EPYC, Intel Xeon).", "r²SCAN response to a field in VASP, 4 runs (125 to 128 atoms): 443 to 1,374 s each on 16 vCPUs (AMD EPYC, Intel Xeon).", "r²SCAN+rVV10 force constants in VASP, 4 runs (125 to 128 atoms): 523 to 837 s each on 16 vCPUs (AMD EPYC, Intel Xeon).", "r²SCAN+rVV10 elastic constants in VASP, 6 runs (125 to 128 atoms): 887 to 1,952 s each on 16 vCPUs (AMD EPYC, Intel Xeon).", "HSE06 levels in VASP, 4 runs (125 to 128 atoms): 99 to 125 s each on 16 vCPUs (AMD EPYC, Intel Xeon).", "r²SCAN optical spectrum in VASP, 4 runs (125 to 128 atoms): 357 to 787 s each on 16 vCPUs (AMD EPYC, Intel Xeon)."]}